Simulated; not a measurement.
{"material": "amorphous Si₅₅C₃₅H₁₀ at 2.130 g/cm³", "family": "covalent amorphous films", "design": {"base": "Si", "second": "C", "second_percent": 35, "third": "H", "third_percent": 10, "fourth": null, "fourth_percent": 0, "packing": 87}, "nominal_atomic_percent": {"C": 35.0, "H": 10.0, "Si": 55.0}, "method": "One cell of this glass, which learned potentials quenched from the melt and DFT then relaxed. One cell's values scatter about the glass's. Springs hindered gas molecules from forming while it was hot, and where there is Si they also hinder any O from bonding to C or H. The density is an input. So fast a quench leaves far more dangling bonds than a real film has, and the composition may really crystallise or unmix. VASP then calculated the cells in r²SCAN+rVV10 at one k-point, without spin. A cell counts as relaxed if no force is over 0.15 eV/Å. A learned potential proposes how the ions follow a strain or a field, and directions in which it slides are pinned. That can leave one cell's modulus a fifth too high. The moduli are Voigt's averages, an upper bound. Neighbours are counted within 0.4 Å of the sum of their covalent radii but not across four-membered rings, and their means are over the atoms other than hydrogen. The mean bond length averages each kind of bond's median, and leaves out bonds to hydrogen. The formation energy is from the elements' crystals and molecules, whose runs had their own cutoff and k-meshes, with no correction. The electrons' responses are plain r²SCAN's. ε∞ and the Born charges are from our DFT code, by perturbation theory on a 6×6×6 mesh, and the ions' part of κ from its r²SCAN+rVV10 forces at one k-point, all with the cells as VASP had relaxed them. VASP's spectrum, of independent electrons on a 2×2×2 mesh, serves only to test each cell's gap and ε∞. No index is given.", "check_against_measurements": {"summary": "Against measurements on deposited films, at their measured densities, this method's mean error, and its root-mean-square error in a change, were: Young's modulus 15% high and 31% (9 cases, and 4 with no value); index 31% high and 76% (10 cases, and 7 with no value); dielectric constant κ 4% low and 23% (13 cases, and 1 with no value). Over amorphous materials of all sorts, they were 1% high and 2% for 50 bond lengths, and 1% high and 13% for 53 coordination numbers. The index did no better than predicting no change. No formation energy or thermal conductivity was compared. Those cases had ε∞, the Born charges and the forces from VASP, so κ with our DFT code's hasn't been compared with measurements.", "properties": {"Young's modulus": {"bar": "missed, with an error in a change of 31%, against a bar of 22% and 143% for predicting no change", "least_change_taken_as_resolved": "37%"}, "dielectric constant κ": {"bar": "missed, with an error in a change of 23%, against a bar of 15% and 40% for predicting no change", "least_change_taken_as_resolved": "27%"}, "mean bond length": {"bar": "missed, with an error in a change of 2.7% among films, against a bar of 2% and 22% for predicting no change", "least_change_taken_as_resolved": "4%"}, "mean coordination number": {"bar": "missed, with an error in a change of 13% (15% among films), against a bar of 10% and 69% for predicting no change", "least_change_taken_as_resolved": "17%"}}, "failed": {"refractive index": "an error in a change of 76%, against a bar of 3.5% and 18% for predicting no change"}}, "atoms_in_the_cell": {"C": 38, "H": 12, "Si": 60}, "density_g_per_cm3": 2.13, "youngs_modulus_gpa": 123.569, "mean_coordination": 3.857, "mean_bond_length_angstrom": 2.0, "formation_energy_ev_per_atom": 0.227, "pressure_gpa": -3.956, "static_dielectric_constant": 10.361, "bulk_modulus_gpa": 61.677, "shear_modulus_gpa": 52.984, "electronic_dielectric_constant": 7.762, "hse06_gap_between_levels_at_gamma_ev": 1.635, "failures": [], "structure_from_the_learned_potential": {"cubic_cell_side_angstrom": 11.885, "positions_angstrom": {"C": [[4.644, 7.495, 10.79], [6.212, 7.643, 8.293], [5.992, 9.15, 0.84], [2.684, 1.403, 9.69], [7.582, 7.203, 11.044], [0.185, 7.675, 1.395], [2.151, 0.134, 0.839], [1.935, 7.541, 3.925], [6.211, 5.998, 1.139], [5.17, 10.339, 6.963], [1.806, 4.384, 4.906], [0.167, 9.662, 5.635], [9.481, 5.908, 1.226], [10.088, 7.508, 6.156], [2.957, 8.571, 8.158], [3.316, 5.697, 8.523], [10.286, 8.246, 11.034], [7.153, 8.007, 5.666], [1.006, 9.717, 10.856], [4.297, 7.14, 6.073], [11.459, 5.618, 3.772], [4.76, 1.417, 11.639], [5.521, 0.731, 8.966], [9.202, 9.956, 4.391], [6.684, 10.042, 10.017], [4.9, 7.804, 3.194], [3.145, 9.757, 4.933], [0.973, 6.683, 6.573], [3.973, 10.67, 11.109], [11.35, 0.456, 5.226], [11.702, 8.799, 8.416], [1.553, 7.111, 10.531], [2.892, 6.095, 1.343], [4.706, 11.023, 2.254], [2.082, 11.528, 7.182], [0.393, 10.366, 3.033], [2.89, 8.789, 1.097], [7.886, 7.999, 2.548]], "H": [[7.75, 4.6, 3.012], [9.811, 5.694, 10.39], [9.04, 1.826, 4.646], [0.005, 4.104, 7.277], [4.582, 4.996, 3.192], [8.795, 5.686, 4.622], [8.784, 9.725, 7.091], [5.624, 4.798, 4.897], [9.038, 0.613, 6.738], [7.785, 3.751, 0.789], [7.568, 11.28, 7.771], [10.295, 2.646, 6.516]], "Si": [[11.08, 10.578, 8.457], [6.573, 10.763, 1.66], [7.059, 7.69, 0.967], [9.645, 6.536, 7.698], [9.865, 1.417, 5.81], [9.329, 6.663, 11.431], [0.598, 3.968, 3.541], [0.065, 5.498, 7.81], [4.901, 1.629, 7.395], [5.694, 3.974, 10.002], [10.967, 10.659, 4.455], [0.599, 1.564, 4.179], [7.591, 11.241, 11.313], [1.133, 6.091, 4.804], [7.863, 5.006, 1.598], [4.124, 0.335, 10.124], [7.398, 10.529, 3.915], [1.574, 11.853, 2.664], [6.011, 6.128, 11.177], [11.203, 6.031, 1.888], [0.207, 8.063, 11.468], [3.737, 2.776, 10.82], [4.044, 0.067, 0.775], [3.773, 11.275, 3.916], [6.329, 1.571, 10.533], [0.404, 11.283, 6.558], [6.643, 8.211, 3.854], [1.906, 7.552, 2.084], [4.584, 4.276, 7.963], [10.016, 6.531, 4.54], [8.814, 8.867, 5.889], [1.696, 5.468, 9.613], [1.47, 4.752, 1.413], [3.04, 7.266, 11.732], [11.725, 11.178, 10.611], [1.605, 3.577, 11.331], [4.663, 6.093, 2.217], [5.67, 8.502, 6.708], [11.204, 9.264, 1.929], [6.264, 11.012, 8.418], [5.538, 11.69, 5.573], [9.953, 8.403, 9.202], [3.668, 7.974, 4.539], [7.238, 6.548, 7.021], [2.375, 10.226, 0.044], [2.752, 6.939, 7.191], [11.73, 8.197, 6.667], [3.261, 10.118, 6.889], [4.518, 9.141, 1.911], [7.457, 8.393, 9.568], [1.376, 1.154, 11.138], [5.264, 9.36, 11.065], [5.348, 5.512, 6.163], [1.465, 8.651, 9.344], [4.402, 7.334, 8.988], [2.605, 1.287, 7.752], [1.41, 9.327, 4.349], [1.82, 2.844, 5.762], [9.972, 10.054, 11.793], [9.479, 8.459, 3.207]]}}, "structure_relaxed_by_dft": {"cubic_cell_side_angstrom": 11.885, "positions_angstrom": {"C": [[4.633, 7.467, 10.775], [6.222, 7.623, 8.264], [6.012, 9.147, 0.839], [2.673, 1.403, 9.743], [7.559, 7.159, 10.968], [0.156, 7.714, 1.434], [2.194, 0.138, 0.854], [1.961, 7.55, 3.921], [6.128, 5.995, 1.107], [5.154, 10.315, 6.967], [1.824, 4.367, 4.936], [0.12, 9.676, 5.563], [9.114, 6.324, 1.593], [10.083, 7.535, 6.193], [2.944, 8.538, 8.187], [3.304, 5.655, 8.506], [10.272, 8.225, 11.052], [7.188, 7.992, 5.648], [1.003, 9.688, 10.907], [4.302, 7.138, 6.077], [11.481, 5.639, 3.832], [4.792, 1.411, 11.649], [5.508, 0.726, 8.961], [9.16, 9.954, 4.346], [6.685, 10.019, 10.002], [4.939, 7.776, 3.188], [3.129, 9.763, 4.969], [0.96, 6.718, 6.583], [3.975, 10.649, 11.104], [11.29, 0.502, 5.069], [11.665, 8.9, 8.425], [1.524, 7.082, 10.53], [2.818, 6.087, 1.333], [4.728, 10.995, 2.269], [1.894, 11.384, 7.4], [0.453, 10.42, 2.998], [2.908, 8.773, 1.094], [8.242, 7.628, 2.243]], "H": [[7.5, 4.536, 3.063], [9.938, 5.539, 10.984], [9.019, 1.954, 4.608], [0.116, 4.075, 7.187], [4.537, 4.964, 3.16], [8.809, 5.774, 4.569], [8.814, 9.788, 7.097], [5.581, 4.8, 4.844], [8.988, 0.597, 6.611], [7.938, 3.861, 0.781], [7.562, 11.303, 7.771], [10.293, 2.627, 6.54]], "Si": [[11.84, 10.807, 8.411], [6.587, 10.76, 1.647], [7.02, 7.681, 0.865], [9.678, 6.452, 7.701], [9.837, 1.454, 5.747], [9.262, 6.733, 11.583], [0.608, 3.971, 3.568], [0.072, 5.456, 7.762], [4.816, 1.629, 7.404], [5.65, 3.946, 9.981], [10.94, 10.661, 4.351], [0.615, 1.611, 4.102], [7.596, 11.222, 11.311], [1.164, 6.112, 4.825], [7.688, 5.03, 1.678], [4.124, 0.325, 10.14], [7.365, 10.484, 3.868], [1.632, 0.009, 2.665], [5.988, 6.095, 11.129], [11.162, 6.118, 1.995], [0.196, 8.027, 11.499], [3.728, 2.764, 10.855], [4.086, 0.041, 0.771], [3.768, 11.278, 3.914], [6.335, 1.562, 10.512], [0.362, 11.36, 6.337], [6.765, 8.108, 3.768], [1.897, 7.563, 2.084], [4.585, 4.241, 7.91], [10.05, 6.603, 4.559], [8.824, 8.906, 5.905], [1.675, 5.432, 9.599], [1.352, 4.767, 1.405], [3.024, 7.264, 11.724], [11.779, 11.219, 10.646], [1.589, 3.574, 11.343], [4.589, 6.089, 2.205], [5.674, 8.485, 6.685], [11.256, 9.374, 1.883], [6.258, 11.01, 8.419], [5.482, 11.671, 5.58], [9.963, 8.262, 9.2], [3.688, 7.985, 4.541], [7.249, 6.527, 6.994], [2.388, 10.223, 0.066], [2.746, 6.926, 7.191], [11.711, 8.25, 6.678], [3.23, 10.06, 6.951], [4.54, 9.121, 1.914], [7.501, 8.393, 9.507], [1.386, 1.155, 11.213], [5.27, 9.34, 11.05], [5.352, 5.502, 6.124], [1.446, 8.615, 9.372], [4.411, 7.311, 8.972], [2.515, 1.238, 7.832], [1.411, 9.332, 4.33], [1.777, 2.819, 5.808], [9.972, 10.078, 11.724], [9.57, 8.509, 3.168]]}}, "run_times": ["melt and quenches on learned NEPs in LAMMPS, and an anneal on PET-MAD-S 1.6, 6 runs (105 to 110 atoms): 4,195 to 4,816 s each on 4 vCPUs (AMD EPYC).", "r²SCAN response to a field in our DFT code (110 atoms): 120 s on one H100.", "r²SCAN+rVV10 force constants in our DFT code, along moves proposed by the learned potential PET-MAD-S 1.6 (110 atoms): 306 s on 8 vCPUs (Intel Xeon)."]}